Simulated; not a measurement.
{"formula": "Fe2Ni9Ga", "space_group": "P4/mmm", "property": "optical response and colour of a metal", "method": {"name": "r²SCAN", "program": "dft", "known_error": "In our tests on 21 metals, its reflectance near 633 nm missed the measured one by 4 percentage points in the median, but by 19 to 28 in copper, TiN and AuAl₂, and in an earlier test by 38 in VN."}, "notes": ["The spectrum is that of independent particles, without local fields or spin–orbit coupling. The free electrons' damping isn't calculated, but taken as 0.1 eV. The transitions between bands are smeared by 0.1 eV, and their lifetimes, which would smooth peaks and dips, are left out.", "A reflectance is a flat surface's at normal incidence, and the colour is that of its mirror reflection in daylight. They and ε are means over polarisations. The film is free-standing and has that mean ε, and the sunlight is AM1.5G. The sphere is far smaller than the wavelength, and a value for a range is a mean over photon energy.", "These are the figures of the magnetic order that is given, and can change much with that order. The plasma energy and colour can be far off if the moments are false.", "The lowest plasmon is taken as the first energy at which ε₁ rises through zero with an ε₂ under 2, or under 5 if that zero is sharp. The strongest peak of energy loss can lie far higher. Over 8 eV ε₁ often grazes zero, so the plasmon can be many eV wide, and another zero could have counted. Its energy hasn't been tested against measurement.", "The remaining notes are on the crystal's structure and ground state.", "r²SCAN can give a metal moments that are too large, or that the real one lacks, and can choose the wrong order."], "values": {"unscreened_plasma_energy_of_free_electrons_eV": 4.99, "least_unscreened_plasma_energy_over_polarisations_eV": 4.69, "polarisation_of_plasmon_and_onset": "none, as they are those of the mean ε", "lowest_plasmon_eV": 12.02, "interband_onset_eV": null, "reflectance_percent": {"450 nm": 64, "550 nm": 69, "633 nm": 70, "650 nm": 70}, "permittivity_at_633_nm": {"ε1": -15, "ε2": 31}, "interband_ε2": {"0.5 eV": 92, "0.75 eV": 48, "1 eV": 37, "1.25 eV": 40, "1.5 eV": 41, "2 eV": 29, "3 eV": 13, "5 eV": 5.2}, "plasmonic_quality_−ε1/ε2_at_633_nm": 0.48, "colour_CIELAB": {"L*": 86, "a*": -1, "b*": 4, "C*": 4}, "sunlight_absorbed_by_an_opaque_piece_percent": 32, "daylight_through_a_10_nm_film_percent": 16, "width_of_hyperbolic_range_eV": 0.0, "absorption_of_a_small_sphere_in_water_um2_per_um3": {"400 to 700 nm": 13, "700 to 1350 nm": 3.4}, "mean_interband_ε2_from_800_to_2500_nm": 46}, "structure": {"cell": {"a": 3.524, "c": 10.558}, "sites": [["Fe", "2g", 0, 0, 0.3335], ["Ni", "1c", 0.5, 0.5, 0], ["Ni", "2e", 0, 0.5, 0.5], ["Ni", "2h", 0.5, 0.5, 0.3344], ["Ni", "4i", 0, 0.5, 0.1701], ["Ga", "1a", 0, 0, 0]], "relaxed_in": "r²SCAN", "starting_structure": "a calculated one from the Alexandria database"}, "ground_state": {"method": "r²SCAN", "program": "dft", "energy_above_hull_meV_per_atom": 0, "magnetic_order": "ferromagnetic"}, "notes_on_the_results": {"notes": ["The free electrons' plasma energy is 4.99 eV (5.1 across c and 4.7 along c). With the transitions between bands, the lowest plasmon lies at 12.02 eV, where the mean ε₁ rises through zero and ε₂, with the free electrons' part, is 1.9.", "Up to 8 eV, the mean ε₂ of the transitions between bands has a local peak of 6.3 at 6.5 eV. It is already over 1 at 0.3 eV, the lowest energy that is looked at, so no onset is given. A clear window, in which it stays under 1 just above the plasmon, is looked for only where the plasmon lies under 5 eV.", "The absorption of a small sphere of it in water has no strong, clear peak between 0.5 and 5 eV, but rises to 94 μm² per μm³ by 5 eV. The sphere's plasmon needs ε₁ near −3.5 and a small ε₂.", "From 1.29 eV to 1.43 eV, ε₁ is negative for one polarisation and positive for another. But to count as hyperbolic it has to be larger in size than ε₂ in both, and no such range is 0.05 eV wide. Within that stretch it comes nearest at 1.36 eV, where ε is −3.0 + 40i across c and 2.0 + 40i along c."]}, "run_times": {"this_property": ["r²SCAN single point with independent-particle optics (12 atoms, 726 k-points, 363-point k-mesh for the optics, 211 bands, k·p interpolation between the k-points, spin-polarised): 1.9 min on 16 vCPUs (AMD EPYC)."]}}